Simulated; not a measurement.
{"formula": "ThRuAl", "space_group": "Pnma", "property": "electric field gradients and quadrupole couplings", "method": {"name": "r²SCAN", "program": "dft", "known_error": "In our tests on 74 crystals, 83 quadrupole couplings of various elements lay typically 10% from the measured ones, and within 25% four times in five, though small ones can be far off."}, "notes": ["The gradients are for atoms at rest. Vzz is the tensor's principal value of largest size. A coupling is the size of eQVzz/h, for the isotope's tabulated quadrupole moment Q (Stone, IAEA, INDC(NDS)-0833, 2021).", "Spin–orbit coupling is left out, which can move the gradients at and beside Th. In our tests it moved some heavy elements' by next to nothing, and Bi's in Bi₂Se₃ by over half.", "We haven't compared a gradient at Th with measurement, so the known error doesn't cover it."], "caution": "Some of these results are doubtful; see the notes after them.", "values": {"sites": {"Th": {"Vzz_1e21_V_per_m2": 9.02, "asymmetry": 0.81, "isotope": "229Th", "quadrupole_coupling_size_MHz": 679, "highest_NQR_line_MHz": 185}, "Ru": {"Vzz_1e21_V_per_m2": 9.73, "asymmetry": 0.7, "isotope": "101Ru", "quadrupole_coupling_size_MHz": 108, "highest_NQR_line_MHz": 30.1}, "Al": {"Vzz_1e21_V_per_m2": -1.11, "asymmetry": 0.21, "Vzz_axis": "at 49° to its shortest bond (to Ru)", "isotope": "27Al", "quadrupole_coupling_size_MHz": 3.93, "highest_NQR_line_MHz": 1.17}}}, "structure": {"cell": {"a": 6.934, "b": 4.196, "c": 8.305}, "sites": [["Th", "4c", 0.0393, 0.25, 0.1819], ["Ru", "4c", 0.2538, 0.25, 0.8746], ["Al", "4c", 0.1258, 0.25, 0.5553]], "relaxed_in": "r²SCAN", "starting_structure": "a calculated one from the Alexandria database"}, "ground_state": {"method": "r²SCAN", "program": "dft", "energy_above_hull_meV_per_atom": 0, "magnetic_order": "none"}, "notes_on_the_results": {"notes": ["By Löwdin's projections, Al's p orbital along the axis of Vzz holds 0.74 electrons, and the two across it 0.69 each on average. These counts move charge from anions to cations, so they compare only between sites with like neighbours, and to about 0.03 electron. In our tests an imbalance of under 0.2 electron followed the gradient poorly.", "At Th and Ru, a coarser mesh of k-points may change the gradient by up to a quarter, or by 0.04 × 10²¹ V/m² where it is small.", "Where the asymmetry is near 1, Vzz's sign and axis say little."]}, "run_times": {"this_property": ["r²SCAN single point with electric field gradients (12 atoms, 770 k-points): 20 s on 16 vCPUs (Intel Xeon).", "r²SCAN single point with electric field gradients (12 atoms, 360 k-points): 31 s on 4 vCPUs (Intel Xeon).", "r²SCAN single point (12 atoms, 360 k-points): 60 s on 4 vCPUs (Intel Xeon).", "Together these used 11 vCPU-minutes."]}}